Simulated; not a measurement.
{"subject": "a clean grain boundary", "material": "W (bcc)", "boundary": "Σ73 (11 -3 4)[11-2] symmetric tilt boundary", "method": "Plane-wave PAW DFT in our DFT code, at 0 K, without vibrations or spin–orbit coupling. The cell is a periodic bicrystal of 96 atoms, with two equivalent boundaries about 13 Å apart. r²SCAN relaxed its atoms (to 0.01 eV/Å, from a shaken start in place of the program's test for saddles) and its third vector, with the other two held at r²SCAN's bulk lattice. The boundary's energy is the bicrystal's excess over the perfect crystal, on the same k-points in the plane. The work of separation is the energy to part one boundary into two faces in the same repeat, so it has no plastic work and no larger reconstruction. The faces are as the cut leaves them, and may keep part of the boundary. r²SCAN relaxed the faces on a coarser mesh, and their energy is on the bicrystal's. The values in PBEsol and RPBE are single points on r²SCAN's structures, scaled evenly to each method's own bulk volume. The bicrystal's mesh has 58 k-points, a Gaussian smearing of 0.15 eV is extrapolated to none, and the smooth cutoff's middle is 450 eV in r²SCAN, 450 eV in PBEsol and 450 eV in RPBE. The search for lower electronic states was on for these energies.", "search": "Potentials only proposed the structures. 4,345 trials, many with annealing, varied the grains' slide and the boundary's number of atoms, in repeats of up to 2 coincidence cells. Most ran on the learned potential NEP89, and the learned potential PET-MAD ranked the best. The first two searches, which were independent, did not end on the same energy. r²SCAN relaxed 5 candidates, and this is the lowest that ended soundly, or the simplest within 0.003 J/m² plus 0.7% of it. The cut is the weakest that the potential found among 75 flat and wavy ones, with the two weakest compared in r²SCAN.", "lab_check": "This sort missed its lab check, of clean boundaries in metals. The median of three of our higher-energy boundaries stood for a polycrystal. The energies were measured hot, and ours are at 0 K. Works of separation are unchecked.", "our_tests": "These are of samples from all our crystals. Of 62 boundaries searched again, about three times as long and from other seeds, 4 fell by 3 to 5% in energy and no other by over 1%. In 30, grains 1.7 times as thick changed the energy by 1.3% on average (at most 6.5%), and the excess volume by 0.03 Å (10% of its mean). Relaxing 13 again, with no symmetry and the program's own tolerances and test for saddles, left 12 within 0.5%, while one grain of the other transformed. On six, VASP's r²SCAN was within 3% of our DFT code's in the work of separation, and in the energy within 4%, or 0.003 J/m² for a twin of 0.02.", "geometry": {"relation": "The upper grain is the lower one turned by 180° about the boundary's normal.", "disorientation_deg": 48.9, "lower_grain's_directions": {"x": "[11-2]", "y": "[1 13 7]"}, "r²SCAN_lattice_constants_A": [3.169, 3.169, 3.169], "in_series": ["symmetric tilt about [11-2], at 70.0° (the tilt angle, which is 0° on (1-10))"]}, "boundary_energy_J_m2": {"r²SCAN": 2.759, "PBEsol": 2.638, "RPBE": 2.447}, "work_of_separation_J_m2": {"r²SCAN": 5.28, "PBEsol": 5.48, "RPBE": 4.59}, "agreement": "The methods agree on the sign of the boundary's energy, and span 11% of r²SCAN's value. The methods agree on the sign of the work of separation, and span 17% of r²SCAN's value.", "r²SCAN_plain_faces": {"about": "r²SCAN relaxed the perfect crystal's slab, 14 Å thick or more and in its smallest repeat, at the flat cut on this plane that the potential found weakest. Where the grains' planes differ, it's the mean of their two slabs. The work to those faces is the work of that cleaving less the boundary's energy.", "work_of_cleaving_the_perfect_crystal_J_m2": 8.03, "work_of_separation_to_those_faces_J_m2": 5.27}, "r²SCAN_form": {"about": "A bond joins atoms within 3.83 Å. An atom is disturbed if its nearest shells, of twelve or more atoms, lie, as a root mean square, over a tenth of the shortest bond from their places in either grain. A hole's radius is the distance from its middle to the nearest nucleus. Counts are for one boundary.", "excess_volume_A3_per_A2": 0.31, "repeat_in_coincidence_cells": 1, "repeat's_area_A2": 60.7, "the_boundary's_plane_is": "a glide plane", "disturbed_atoms_per_nm2": 36.3, "net_bonds_missing_per_nm2": 13.2, "bonds_cut_in_separation_per_nm2": 57.7, "shortest_distances_A": {"bicrystal": {"W–W": 2.56}, "bulk": {"W–W": 2.74}}, "roomiest_hole's_radius_A": {"bicrystal": 2.25, "bulk": 1.77}}, "r²SCAN_sites": {"about": "The 12 most disturbed of the boundary's unlike sites, and then the bulk's.", "columns": ["element", "height_over_the_boundary_A", "in_each_repeat", "bonds", "shortest_bond_A", "mean_bond_A", "voronoi_volume_A3", "bader_charge_e"], "rows": [["W", 0.02, 2, 12, 2.56, 2.86, 15.8, -0.1], ["W", 1.28, 2, 12, 2.62, 2.83, 15.5, -0.1], ["W", 0.89, 2, 13, 2.62, 2.97, 16.9, -0.04], ["W", 0.15, 2, 13, 2.66, 3.01, 17.8, -0.07], ["W", 1.57, 2, 15, 2.71, 3.1, 19.1, 0.19], ["W", 1.32, 2, 14, 2.65, 2.96, 16.4, 0.0], ["W", 1.49, 2, 14, 2.67, 2.99, 17.1, 0.01], ["W", 2.54, 2, 13, 2.56, 2.89, 15.7, -0.03], ["W", 2.87, 2, 13, 2.67, 2.93, 16.7, 0.0], ["W", 2.12, 2, 14, 2.6, 3.03, 17.2, 0.06], ["W", 3.48, 2, 13, 2.64, 2.9, 16.0, -0.07], ["W", 2.68, 2, 14, 2.65, 2.93, 16.0, 0.02], ["W", "bulk", null, 14, 2.74, 2.93, 15.9, 0.0]]}, "r²SCAN_other_forms": [{"repeat_in_coincidence_cells": 2, "boundary_energy_J_m2": 2.851, "excess_volume_A3_per_A2": 0.31}, {"repeat_in_coincidence_cells": 1, "boundary_energy_J_m2": 2.854, "excess_volume_A3_per_A2": 0.34}], "r²SCAN_structure": {"about": "The relaxed bicrystal, in Cartesian Å. One boundary lies at z = 12.90, and the other at about 0.", "cell": [[7.762, 0.0, 0.0], [2.587, 7.816, 0.0], [0.0, 0.0, 25.8]], "atoms": ["W 5.89 2.18 0.02", "W 8.44 2.91 0.15", "W 3.21 3.52 0.89", "W 7.14 0.20 1.28", "W 5.83 4.48 1.32", "W 1.97 0.82 1.49", "W 8.41 5.29 1.57", "W 4.50 1.53 2.12", "W 3.22 5.89 2.54", "W 7.16 2.45 2.68", "W 5.83 6.66 2.87", "W 1.93 3.14 3.15", "W 8.40 7.40 3.48", "W 4.54 3.85 3.70", "W 0.67 0.37 4.00", "W 7.13 4.64 4.18", "W 3.22 1.09 4.47", "W 1.93 5.37 4.75", "W 5.82 1.85 5.01", "W 4.55 6.13 5.29", "W 8.41 2.61 5.54", "W 7.12 6.88 5.80", "W 3.23 3.34 6.05", "W 9.70 7.63 6.33", "W 5.82 4.09 6.57", "W 1.94 0.57 6.85", "W 8.41 4.85 7.10", "W 4.52 1.30 7.36", "W 3.21 5.59 7.61", "W 7.12 2.06 7.89", "W 5.83 6.35 8.14", "W 1.95 2.82 8.43", "W 8.40 7.08 8.72", "W 4.51 3.54 8.90", "W 0.64 0.06 9.20", "W 7.12 4.32 9.42", "W 3.25 0.77 9.75", "W 1.93 5.06 10.03", "W 5.78 1.46 10.22", "W 4.54 5.84 10.36", "W 8.43 2.38 10.78", "W 7.12 6.44 11.33", "W 3.21 3.09 11.41", "W 9.69 7.24 11.58", "W 5.80 3.71 11.62", "W 1.97 0.39 12.01", "W 4.49 0.99 12.75", "W 7.05 1.73 12.88", "W 4.46 5.64 12.92", "W 1.91 4.90 13.05", "W 7.14 4.30 13.79", "W 3.21 7.62 14.18", "W 4.52 3.33 14.22", "W 8.38 7.00 14.39", "W 1.94 2.53 14.47", "W 5.85 6.28 15.02", "W 7.13 1.93 15.44", "W 3.19 5.37 15.58", "W 4.52 1.16 15.77", "W 8.42 4.68 16.05", "W 1.95 0.41 16.38", "W 5.81 3.97 16.60", "W 9.68 7.45 16.90", "W 3.22 3.17 17.08", "W 7.13 6.73 17.37", "W 8.42 2.44 17.65", "W 4.53 5.96 17.91", "W 5.80 1.69 18.19", "W 1.94 5.21 18.44", "W 3.23 0.94 18.70", "W 7.12 4.48 18.95", "W 0.65 0.19 19.23", "W 4.53 3.72 19.47", "W 8.41 7.25 19.75", "W 1.94 2.97 20.00", "W 5.83 6.51 20.26", "W 7.14 2.22 20.51", "W 3.23 5.76 20.79", "W 4.52 1.47 21.04", "W 8.40 5.00 21.33", "W 1.95 0.74 21.62", "W 5.84 4.27 21.80", "W 9.71 7.76 22.10", "W 3.23 3.49 22.32", "W 7.10 7.04 22.65", "W 8.42 2.75 22.93", "W 4.57 6.35 23.12", "W 5.81 1.98 23.26", "W 1.92 5.44 23.68", "W 3.23 1.38 24.23", "W 7.14 4.73 24.31", "W 0.66 0.58 24.48", "W 4.55 4.10 24.52", "W 8.38 7.42 24.91", "W 5.86 6.82 25.65", "W 3.30 6.09 25.78"]}, "run_times": ["search for the boundary's low forms, on the learned potential NEP89 (in LAMMPS) and the learned potential PET-MAD, 4 runs: 429 to 1,378 s each on 16 vCPUs (AMD EPYC).", "r²SCAN relaxation of the bulk, in our DFT code (1 atoms): 18 s on 16 vCPUs (AMD EPYC).", "r²SCAN relaxation of one form of the boundary, with single points of it and of the perfect crystal, in our DFT code, 3 runs (96 atoms): 589 to 879 s each on 16 vCPUs (AMD EPYC 9755, Intel Xeon).", "r²SCAN relaxation of one form of the boundary, with single points of it and of the perfect crystal, in our DFT code, 2 runs (188 to 192 atoms): 678 to 1,951 s each on 32 vCPUs (AMD EPYC 9755, Intel Xeon).", "r²SCAN single points of the bicrystal and the perfect crystal, in our DFT code, 2 runs (96 atoms): 1,462 to 2,575 s each on 16 vCPUs (AMD EPYC, Intel Xeon).", "search for the weakest cut, on the learned potential PET-MAD (96 atoms): 99 s on 16 vCPUs (AMD EPYC).", "r²SCAN relaxation and single point of the cleaved cell, in our DFT code, 2 runs (96 atoms): 1,124 to 2,261 s each on 32 vCPUs (Intel Xeon).", "PBEsol relaxation of the bulk, in our DFT code (1 atoms): 13 s on 16 vCPUs (AMD EPYC).", "PBEsol single points of the bicrystal and the perfect crystal, in our DFT code (96 atoms): 2,333 s on 16 vCPUs (Intel Xeon).", "PBEsol single point of the cleaved cell, in our DFT code (96 atoms): 464 s on 32 vCPUs (AMD EPYC).", "RPBE relaxation of the bulk, in our DFT code (1 atoms): 14 s on 16 vCPUs (AMD EPYC).", "RPBE single points of the bicrystal and the perfect crystal, in our DFT code (96 atoms): 3,276 s on 16 vCPUs (Intel Xeon).", "RPBE single point of the cleaved cell, in our DFT code (96 atoms): 439 s on 32 vCPUs (AMD EPYC).", "r²SCAN single points of the bicrystal and the perfect crystal, in our DFT code (188 atoms): 3,913 s on 32 vCPUs (Intel Xeon).", "search for the perfect crystal's weakest flat cut, on the learned potential PET-MAD (54 atoms): 30 s on 8 vCPUs (AMD EPYC).", "r²SCAN relaxation and single point of the cleaved cell, in our DFT code (54 atoms): 723 s on 16 vCPUs (Intel Xeon)."]}